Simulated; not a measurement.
{"formula": "Fe0.5In1.5O3", "space_group": "R-3c", "property": "random alloy", "of": {"alloy": "(Fe1-xInx)2O3", "x": 0.75}, "method": {"name": "r²SCAN+U (U = 2.5 eV on Fe) on a special quasirandom cell of 60 atoms, at 0 K and without the entropy of mixing; the gap is HSE06's without spin–orbit coupling, from that cell's highest filled level to its lowest empty one", "program": "The DFT code, and icet 4.0 for the arrangement", "known_error": "In our tests on 44 magnetic insulators of 3d metals, HSE06 missed the measured gap, mostly an edge of absorption, by 0.7 eV on average, and was usually too wide."}, "notes": ["The gap is that of one small arrangement, whose outermost levels may lie on a few atoms, so it can differ in a larger cell.", "r²SCAN+U can choose the wrong magnetic order for an end member, or give one to a crystal that really has none.", "The distances are means over each shared site's 6 nearest atoms.", "The formation energy is relative to tetragonal In, Fe's fitted energy and O₂'s fitted energy."], "values": {"band_gap_eV": 3.06, "mixing_energy_meV_per_atom": 31.1, "interaction_parameter_eV_per_shared_site": 0.414, "formation_energy_eV_per_atom": -1.833, "net_spin_moment_μB_per_atom": 0.0, "mean_sizes_of_spin_moments_in_atomic_spheres_μB": {"Fe": 3.97, "O": 0.06}, "density_g_per_cm3": 6.8, "volume_Å3_per_atom": 12.11, "volume_above_vegards_law_percent": 0.4, "mean_nearest_neighbour_distances_Å": {"Fe–O": 2.08, "In–O": 2.19}}, "structure": {"cell": {"a": 5.404, "c": 14.363}, "sites": [[{"Fe": 0.25, "In": 0.75}, "12c", 0, 0, 0.1429], ["O", "18e", 0.2987, 0, 0.25]], "relaxed_in": "r²SCAN+U", "starting_structure": "one between the relaxed Fe2O3 and In2O3, both begun in the structure of Fe2O3, which is a measured one from the Crystallography Open Database"}, "ground_state": {"method": "r²SCAN+U", "program": "dft", "energy_above_hull_meV_per_atom": 47}, "notes_on_the_results": {"notes": ["Among measured and predicted phases the hull is of In2O3 (Ia-3) and Fe2O3 (R-3c), and lies 16 meV per atom below the end members in this structure, from which the mixing energy is taken.", "The cell's spins were started in the antiferromagnetic order that was found for Fe2O3. No other start was tried, so a lower state may exist, and a real alloy's spins may be disordered. The mixing energy is taken from each end member's own lowest state, which for In2O3 has no moments.", "The search for the arrangement kept half of the In atoms on the sites of each direction of spin, as a random alloy has them on average.", "The structure is the supercell's average, in Fe2O3's symmetry, and the atoms lie up to 0.17 Å from its sites. A learned potential took the relaxation's first steps, and DFT finished it."]}, "run_times": {"this_property": ["r²SCAN+U single point, 18 runs: from 4 s (10 atoms, 108 k-points, spin-polarised, light settings) to 15 s (10 atoms, 432 k-points, spin-polarised) on 4 vCPUs, summing to 2.4 min.", "r²SCAN+U single point (60 atoms, 4×4×4 k-mesh, spin-polarised): 3.2 min on 16 vCPUs (Intel Xeon).", "r²SCAN+U relaxation (10 atoms, 108 k-points, spin-polarised, 5 steps): 8 s on 4 vCPUs (Intel Xeon 6975P-C).", "r²SCAN+U relaxation, 2 runs (spin-polarised): 4 s (10 atoms, 108 k-points, 6 steps) and 4.2 min (60 atoms, 3×3×3 k-mesh, 4 steps) on 16 vCPUs.", "r²SCAN+U single point with band energies, 3 runs (10 atoms, 432 k-points, spin-polarised): from 12 s (bands at 61 k-points) to 25 s (bands at 94 k-points) on 4 vCPUs, summing to 59 s.", "r²SCAN+U single point with band energies, 2 runs (60 atoms, 4×4×4 k-mesh, spin-polarised): 4.7 min (bands at 68 k-points) and 8.5 min (bands at 37 k-points) on 16 vCPUs (Intel Xeon).", "The learned potential PET-MAD, first guess at the structure, which DFT may not use (10 atoms): 13 s on 4 vCPUs (AMD EPYC).", "r²SCAN single point, 2 runs (10 atoms): 9 s (4×4×4 k-mesh, spin-polarised) and 10 s (7×7×7 k-mesh) on 4 vCPUs (Intel Xeon).", "r²SCAN relaxation (10 atoms, 4×4×4 k-mesh, 4 steps): 8 s on 4 vCPUs (Intel Xeon).", "r²SCAN single point with band energies, 3 runs (10 atoms, 7×7×7 k-mesh): from 11 s (bands at 19 k-points) to 15 s (bands at 61 k-points) on 4 vCPUs (Intel Xeon), summing to 38 s.", "The learned potential PET-OMat, relaxations of the shaken end members, with the choice of their supercell (60 atoms): 21 s on 4 vCPUs (AMD EPYC).", "icet and the learned potential PET-OMat, search for a special quasirandom structure, and its relaxation to start DFT from, 2 runs (60 atoms): 26 to 44 s each on 4 vCPUs (AMD EPYC).", "HSE06 single point with band energies (60 atoms, 8 k-points, bands at 2 k-points, spin-polarised): 3.5 min on 32 vCPUs (Intel Xeon).", "Together these used 7.8 vCPU-hours.", "Its runs, timed or not, include those on its pure end members."]}}